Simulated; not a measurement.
{"series": "Os in silicides, on a metal's site", "what_changes": "the host", "about": "These values are gathered from the members' own records, and the series may have further members that aren't given here. A pair of members is compared in the methods that have both. The methods disagree on it if two put it in opposite orders, each by more than any stated margin, and it's otherwise too close to tell if one is within that margin. Signs are counted likewise. A percentage is null where the mean size is within the margin. Agreement between methods doesn't show that they're right.", "quantities": [{"quantity": "the solution energy from the guest's element, with the replaced atom going to its own pure element, in eV", "methods_and_checks": [{"for": ["C49 TiSi₂ (Ti site)", "TiSi (Ti site)", "TiSi₂ (Ti site)", "Ti₅Si₃ (Ti site)", "CoSi₂ (Co site)", "NiSi (Ni site)", "NiSi₂ (Ni site)", "Ni₂Si (Ni site)", "Ni₃Si (Ni site)", "ZrSi₂ (Zr site)", "NbSi₂ (Nb site)", "MoSi₂ (Mo site)", "Mo₃Si (Mo site)", "CsCl-type RuSi (Ru site)", "RhSi (Rh site)", "Pd₂Si (Pd site)", "TaSi₂ (Ta site)", "WSi₂ (W site)", "IrSi (Ir site)"], "about": "Calculated in the DFT code at 0 K, at r²SCAN's structures, which began from a learned potential's search. The other methods are single points. These solution energies haven't been checked against measurements."}, {"for": ["VSi₂ (V site)", "CoSi (Co site)"], "about": "The other methods are single points. These solution energies haven't been checked against measurements."}], "members": [{"member": "C49 TiSi₂ (Ti site)", "r²SCAN": 2.83, "PBEsol": 2.86, "RPBE": 2.6, "optB86b-vdW": 2.78}, {"member": "TiSi (Ti site)", "r²SCAN": 2.14, "PBEsol": 2.12, "RPBE": 2.04, "optB86b-vdW": 2.13}, {"member": "TiSi₂ (Ti site)", "r²SCAN": 0.75, "PBEsol": 0.76, "RPBE": 0.76, "optB86b-vdW": 0.83}, {"member": "Ti₅Si₃ (Ti site)", "r²SCAN": 0.16, "PBEsol": 0.21, "RPBE": 0.24, "optB86b-vdW": 0.27}, {"member": "VSi₂ (V site)"}, {"member": "CoSi (Co site)"}, {"member": "CoSi₂ (Co site)", "r²SCAN": 1.18, "PBEsol": 1.57, "RPBE": 1.24, "optB86b-vdW": 1.43}, {"member": "NiSi (Ni site)", "r²SCAN": 0.33, "PBEsol": 0.63, "RPBE": 0.34, "optB86b-vdW": 0.47}, {"member": "NiSi₂ (Ni site)", "r²SCAN": -0.34, "PBEsol": 0.02, "RPBE": -0.1, "optB86b-vdW": -0.02}, {"member": "Ni₂Si (Ni site)", "r²SCAN": 0.7, "PBEsol": 0.86, "RPBE": 0.67, "optB86b-vdW": 0.75}, {"member": "Ni₃Si (Ni site)", "r²SCAN": 1.26, "PBEsol": 1.41, "RPBE": 1.19, "optB86b-vdW": 1.32}, {"member": "ZrSi₂ (Zr site)", "r²SCAN": 3.35, "PBEsol": 3.5, "RPBE": 3.17, "optB86b-vdW": 3.39}, {"member": "NbSi₂ (Nb site)", "r²SCAN": 1.31, "PBEsol": 1.25, "RPBE": 1.24, "optB86b-vdW": 1.28}, {"member": "MoSi₂ (Mo site)", "note": "Its own record lists a doubt.", "r²SCAN": 0.83, "PBEsol": 0.87, "RPBE": 0.85, "optB86b-vdW": 0.87}, {"member": "Mo₃Si (Mo site)", "r²SCAN": 0.88, "PBEsol": 0.94, "RPBE": 0.86, "optB86b-vdW": 0.9}, {"member": "CsCl-type RuSi (Ru site)", "r²SCAN": 0.61, "PBEsol": 0.62, "RPBE": 0.6, "optB86b-vdW": 0.6}, {"member": "RhSi (Rh site)", "r²SCAN": 1.01, "PBEsol": 1.06, "RPBE": 1.01, "optB86b-vdW": 1.02}, {"member": "Pd₂Si (Pd site)", "r²SCAN": 1.52, "PBEsol": 1.72, "RPBE": 1.45, "optB86b-vdW": 1.55}, {"member": "TaSi₂ (Ta site)", "r²SCAN": 1.3, "PBEsol": 1.25, "RPBE": 1.23, "optB86b-vdW": 1.27}, {"member": "WSi₂ (W site)", "note": "Its own record lists a doubt.", "r²SCAN": 0.74, "PBEsol": 0.84, "RPBE": 0.78, "optB86b-vdW": 0.81}, {"member": "IrSi (Ir site)", "r²SCAN": 0.95, "PBEsol": 0.89, "RPBE": 0.93, "optB86b-vdW": 0.94}]}, {"quantity": "the migration barrier of the guest and a vacancy as a pair, along the easiest direction, in eV"}, {"quantity": "the activation energy at a fixed concentration of vacancies, in eV"}, {"quantity": "the binding energy of the lowest pair of the guest and a vacancy, positive where they attract, in eV"}]}